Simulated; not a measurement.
{"title": "Selective deposition: the packing of a layer of BuPO₃H₂ [butylphosphonic acid] on amorphous WO₃ with 4.1 OH per nm² (a model of tungsten's native oxide)", "series": [{"series": "Selective deposition: a layer of BuPO₃H₂ [butylphosphonic acid] on each surface", "what_changes": "the surface"}, {"series": "Selective deposition: a layer of each inhibitor on amorphous WO₃ with 4.1 OH per nm² (a model of tungsten's native oxide)", "what_changes": "the inhibitor"}], "layer": "a layer of PC₄H₁₀O₃ from BuPO₃H₂, held by O–W bonds, in place of some of the face's OH", "equation": "BuPO₃H₂ + OH* → PC₄H₁₀O₃* + H₂O", "notation": "A star marks what is bound to the surface.", "method": {"slab": "The slab is a free film of fixed area, which a learned potential quenched from the melt, gave three split water molecules on top, and annealed. r²SCAN+rVV10 then relaxed it, and found no lower form in three anneals of 2 ps from 700 K. Its lower part is held, and its back is bare. For this record DFT relaxed all but the 41 held atoms of the slab's 105 (W₂₄H₆O₇₅), in a periodic cell of 13.00 by 13.00 Å at 120° (1.46 nm²) that is 32.5 Å high.", "dft": "Plane-wave PAW DFT, with a cutoff of 540 eV (around which the plane waves fade out), the Γ point alone, Gaussian smearing of 0.01 eV and a dipole correction. Each gas is one molecule in a box, at the same cutoff. Structures were converged on r²SCAN+rVV10's own forces, nearly always to 0.04 eV/Å, and to 0.1 unless a doubt says otherwise, by our optimiser, in which a learned potential only chooses the next point. Each energy is then a single point with a search for lower electronic states, magnetic ones included. The values in HSE06-D3(BJ), optB88-vdW, rev-vdW-DF2 and ωB97M-V are such single points on r²SCAN+rVV10's structures, and not those methods' own minima or saddles.", "form": "Its form is the product of a first reaction on the clean face: condensation of its O–H with the face's O–H group. Our rule on r²SCAN+rVV10's rates picked it as the likeliest to last, of the forms that were calculated.", "search": "Molecules were added one at a time, from 261 starts in all, which the potential PET-MAD (PET-MAD-S 1.6, learned from r²SCAN without spin), with D3(BJ) added, relaxed and ranked. In that search each took the lowest site that was left, and the earlier ones kept theirs, though DFT may have preferred other sites at each coverage. The best were also annealed from 450 K with a second learned potential. At each listed coverage DFT took a few steps from the best few of each search, and relaxed the lowest. A lower packing may exist."}, "known_errors": ["This method's transition states missed our check against measurements: r²SCAN+rVV10 put 18 of 19, mostly of small molecules on silicon and metals, lower against the gas than experiments do, and was off by 0.38 eV on average (76% of their mean size, or 3.7 decades in a rate at 250 °C), and rev-vdW-DF2 by 0.30 eV (59%). A second check judged r²SCAN+rVV10's mean errors by pass marks that we fixed beforehand. Its measurements are mostly of small molecules, and its desorptions mostly of weakly bound ones, near 200 K. The 55 free-energy barriers to desorption from metals were 22% off, mostly too high, which passes, but is no better than guessing one value for all (rev-vdW-DF2 was 30% off, mostly too low, and misses). Without Au and Ag r²SCAN+rVV10's error is 32%, which would miss. The 31 on bare oxides and graphite were 18% off, which passes (rev-vdW-DF2 was 29% off, and misses). The 20 prefactors of desorption were 1.5 decades off, mostly too high, which only just passes, but is no better than guessing one value for all. The 16 free-energy barriers to a first reaction on metals were 26% off, mostly too low, which misses (rev-vdW-DF2 was 26% off, mostly too low, and misses). The 14 free-energy barriers to a layer's decomposition on metals were 51% off, mostly too high, which misses, and is no better than guessing one value for all (rev-vdW-DF2 was 50% off, and misses). The worst was four times too high, in a perfect layer that left its fragments no free site, and 3 more layers gave no value. The 10 chances that a precursor reacts at a collision were 4.2 decades off, too high in 8, which misses, and is no better than guessing one value for all (rev-vdW-DF2 was 4.0 decades off, too high in 8, and misses). About half of those references are our estimates from the dose that saturates a face, whereas the calculation is for its best site. The 12 chances that H₂ or CH₄ reacts at a collision with a metal were 1.6 decades off, too high in 12, which passes (rev-vdW-DF2 was 1.0 decades off, too high in 10, and passes). The 43 full layers' densities were 27% off, which misses. On metals the outcome was right for 42 of 43 molecules that react on heating, and 18 of 27 that leave whole, which misses. Another 5 of its slowest cases hadn't ended. No rate was checked for a precursor of Mo, Ru or Hf, on a native oxide, or for any precursor on a layer.", "Of 30 random early layers that were searched again, twice as hard and from another seed, 28 (nine on conductors) were compared in r²SCAN+rVV10, as the other two had since been given another form. The full layer's count changed in 10 (36%), by one molecule in seven and by two in three, so its density is rough. At the same coverage the mean energy of adding moved by 0.05 eV on average (4% of its mean size), either way. The first molecule's moved by over 0.1 eV in five, and by 0.69 eV (32%) at most.", "This is one patch of 1.5 nm² of one glass, whose sites differ from each other and from other patches'. All of its W is W(VI), where a real native oxide has lower oxides and the metal beneath it, which can take or give electrons.", "Every molecule takes one form, that of the first on the clean face, and counts only if it lies about as close to the face as that. Later reactions, such as further bonds to the face or cross-links, are left out, as are the barriers to adding each molecule. The cell holds a whole number of molecules, so the density comes in steps of 0.68 per nm². A real layer has disorder and gaps that so small a cell can't show.", "Energies are electronic ones, extrapolated to no smearing, with no zero-point, thermal or entropy terms and no spin–orbit coupling. They hold for this slab and coverage, and the slab's size wasn't varied for this case.", "These are calculated steps on ideal slabs, and no forecast of whether or where a film grows, even where the methods agree. A rule that we built on such steps called 22 of 50 published cases of selective deposition rightly (44%), where always saying “no selectivity” gets 25."], "doubts": ["Some of these results are doubtful; see the notes after them."], "coverages": {"about": "An energy of adding is the equation's, for each molecule that was added since the row before, and is negative where that is favourable. Heights are those of each molecule's top atom above the clean face's four highest heavy atoms. The hidden share and the widest opening (a circle's diameter) are of the molecules' van der Waals spheres, seen from straight above. The spacing is the mean distance to the nearest molecule's foot. Charges are Bader's, for each molecule's largest fragment. All but the energies are r²SCAN+rVV10's.", "in_order": [{"molecules": 0, "per_nm2": 0.0, "protons_on_the_face": {"O–H": 6}, "dipole_e_Å": 0.36, "levels_from_the_vacuum_eV": {"highest_filled": -8.19, "lowest_empty": -5.36}}, {"molecules": 1, "per_nm2": 0.7, "energy_of_adding_eV": {"r²SCAN+rVV10": -1.2, "rev-vdW-DF2": -1.11, "optB88-vdW": -1.31, "HSE06-D3(BJ)": -1.25, "ωB97M-V": -1.2}, "bonds_to_the_face": {"O–W": {"for_each_molecule": 1.0, "mean_Å": 1.95}}, "hydrogen_bonds": {"the face's O–H to its O": {"for_each_molecule": 2.0, "mean_Å": 1.66}, "its O–H to the face's O": {"for_each_molecule": 1.0, "mean_Å": 1.82}}, "heights_Å": [3.5], "spacing_Å": 13.0, "hidden_share": 0.27, "widest_opening_Å": 8.0, "charge_e": -0.55, "protons_on_the_face": {"O–H": 5}, "dipole_e_Å": 0.63, "levels_from_the_vacuum_eV": {"highest_filled": -7.84, "lowest_empty": -5.03}}, {"molecules": 2, "per_nm2": 1.4, "is": "the full layer", "bonds_to_the_face": {"O–W": {"for_each_molecule": 1.0, "mean_Å": 1.94}}, "hydrogen_bonds": {"the face's O–H to its O": {"for_each_molecule": 1.5, "mean_Å": 1.56}, "its O–H to the face's O": {"for_each_molecule": 1.0, "mean_Å": 1.88}}, "heights_Å": [3.2, 3.5], "spacing_Å": 4.0, "hidden_share": 0.56, "widest_opening_Å": 5.3, "charge_e": -0.55, "protons_on_the_face": {"O–H": 4}, "dipole_e_Å": 0.78, "levels_from_the_vacuum_eV": {"highest_filled": -7.62, "lowest_empty": -4.85}}, {"molecules": 3, "per_nm2": 2.0, "is": "one more than the full layer", "bonds_to_the_face": {"O–W": {"for_each_molecule": 1.0, "mean_Å": 1.95}}, "hydrogen_bonds": {"the face's O–H to its O": {"for_each_molecule": 0.7, "mean_Å": 1.67}, "its O–H to the face's O": {"for_each_molecule": 0.7, "mean_Å": 1.58}}, "formulas_after_protons_moved": {"PC₄H₁₀O₃": 2, "PC₄H₁₁O₃": 1}, "heights_Å": [3.2, 3.7, 5.8], "spacing_Å": 4.7, "hidden_share": 0.76, "widest_opening_Å": 2.4, "charge_e": -0.32, "protons_on_the_face": {"O–H": 2}, "dipole_e_Å": 0.96, "levels_from_the_vacuum_eV": {"highest_filled": -7.28, "lowest_empty": -4.64}}]}, "full_layer": {"criterion": "By our own criterion the layer is full once further molecules would each gain over 0.6 eV less than the first, on average. That is, roughly and within bounds of our own, how much more weakly a molecule could bind and still be taken up and stay at 200 °C.", "molecules": 2, "per_nm2": 1.4, "count_by_each_method_among_the_listed_coverages": {"r²SCAN+rVV10": 2, "rev-vdW-DF2": 2, "optB88-vdW": 2, "HSE06-D3(BJ)": 3, "ωB97M-V": 3}}, "values": [{"quantity": "the energy of adding the first molecule", "eV": {"r²SCAN+rVV10": -1.2, "rev-vdW-DF2": -1.11, "optB88-vdW": -1.31, "HSE06-D3(BJ)": -1.25, "ωB97M-V": -1.2}, "agreement": "The slab's 5 methods with dispersion agree on the sign, and span 0.20 eV, or 17% of r²SCAN+rVV10's value."}, {"quantity": "the mean energy of adding a molecule, up to the full layer", "eV": {"r²SCAN+rVV10": -1.14, "rev-vdW-DF2": -1.06, "optB88-vdW": -1.28, "HSE06-D3(BJ)": -1.26, "ωB97M-V": -1.16}, "agreement": "The slab's 5 methods with dispersion agree on the sign, and span 0.22 eV, or 19% of r²SCAN+rVV10's value."}], "notes": ["HSE06-D3(BJ)'s values are less sure, since the program warned of the clean slab, the cell with 1 molecule, the cell with 2 molecules, the cell with 3 molecules and the layer with a hole (dispersion reference change)."], "structure": {"about": "The full layer as r²SCAN+rVV10 relaxed it, in Å, without the hydrogens on carbon. The vacuum lies along +z.", "cell_in_the_plane": [[13.0, 0.0], [-6.5, 11.26]], "molecules": ["C 7.32 6.37 19.60; C 8.57 7.20 19.33; C 9.50 6.60 18.27; C 10.20 5.32 18.76; P 11.29 4.63 17.54; O 10.39 3.83 16.52; O 12.15 5.68 16.91; O 12.18 3.52 18.23; H 11.92 2.60 18.00", "C 2.27 1.62 18.46; C 3.58 1.05 18.98; C 4.77 1.54 18.16; C 6.09 0.88 18.58; P 7.47 1.60 17.71; O 7.03 1.61 16.22; O 7.83 2.99 18.16; O 8.65 0.58 17.89; H 9.56 0.89 17.74"], "atoms_of_the_face_that_they_are_bonded_to": "W 6.81 1.89 14.32; W 10.23 3.69 14.59"}, "notes_on_the_results": {"doubts": ["The layer that we call full hides 56% of the face, not counting the face's own groups, and has an opening 5.3 Å wide. One more molecule can be added, and only our criterion on its energy stops the layer there.", "D3's coefficients for W switch near these structures, by a step of about 0.13 eV for each such atom, so HSE06-D3(BJ)'s values are less sure."]}, "run_times": ["search for a layer's packing with the learned potential PET-MAD and D3(BJ), 6 runs (123 to 213 atoms): 529 to 893 s each on 32 vCPUs (AMD EPYC).", "r²SCAN+rVV10 relaxation, with the learned potential PET-MAD choosing the steps, 5 runs (105 to 201 atoms): 30 to 767 s each on 16 vCPUs (AMD EPYC, Intel Xeon).", "r²SCAN+rVV10 single point, with a search for lower electronic states, 9 runs (105 to 201 atoms): 135 to 405 s each on 16 vCPUs (AMD EPYC, Intel Xeon).", "anneals by molecular dynamics, and relaxations with a learned potential, and not DFT, 6 runs (121 to 201 atoms): 54 to 205 s each on one shared H100.", "r²SCAN+rVV10 start of a relaxation, with the learned potential PET-MAD choosing the steps, 30 runs (121 to 201 atoms): 59 to 374 s each on 16 vCPUs (AMD EPYC, Intel Xeon).", "r²SCAN+rVV10 relaxation of a molecule in the DFT code, with the learned potential PET-MAD choosing the steps, 2 runs (3 to 19 atoms): 40 to 49 s each on 8 vCPUs (AMD EPYC, Intel Xeon).", "r²SCAN+rVV10 single point of a molecule in the DFT code, with a search for lower electronic states, 2 runs (3 to 19 atoms): 26 to 58 s each on 8 vCPUs (AMD EPYC, Intel Xeon).", "search for a layer's weakest molecule with the learned potential PET-MAD and D3(BJ) (141 atoms): 77 s on 16 vCPUs (AMD EPYC).", "rev-vdW-DF2 single point, with a search for lower electronic states, 5 runs (105 to 153 atoms): 49 to 174 s each on 16 vCPUs (AMD EPYC, Intel Xeon).", "optB88-vdW single point, with a search for lower electronic states, 5 runs (105 to 153 atoms): 53 to 193 s each on 16 vCPUs (AMD EPYC).", "HSE06-D3(BJ) single point, with a search for lower electronic states (105 atoms): 17 s on one H200.", "ωB97M-V single point, with a search for lower electronic states (105 atoms): 59 s on one H200.", "HSE06-D3(BJ) single point, with a search for lower electronic states, 4 runs (121 to 153 atoms): 372 to 1,194 s each on 16 vCPUs (AMD EPYC, Intel Xeon).", "ωB97M-V single point, with a search for lower electronic states, 4 runs (121 to 153 atoms): 2,159 to 5,548 s each on 16 vCPUs (AMD EPYC, Intel Xeon).", "rev-vdW-DF2 single point of a molecule in the DFT code, with a search for lower electronic states, 2 runs (3 to 19 atoms): 29 to 37 s each on 8 vCPUs (AMD EPYC, Intel Xeon).", "optB88-vdW single point of a molecule in the DFT code, with a search for lower electronic states, 2 runs (3 to 19 atoms): 27 to 42 s each on 8 vCPUs (AMD EPYC, Intel Xeon).", "HSE06-D3(BJ) single point of a molecule in the DFT code, with a search for lower electronic states (19 atoms): 9 s on one H200.", "ωB97M-V single point of a molecule in the DFT code, with a search for lower electronic states (19 atoms): 14 s on one H200.", "HSE06-D3(BJ) single point of a molecule in the DFT code, with a search for lower electronic states (3 atoms): 22 s on 8 vCPUs (Intel Xeon).", "ωB97M-V single point of a molecule in the DFT code, with a search for lower electronic states (3 atoms): 68 s on 8 vCPUs (Intel Xeon)."]}